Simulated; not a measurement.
{"material": "amorphous SiO₂/largely crystalline HfO₂ with an oxide layer of 50% Ca and 50% Sc", "family": "dipole layers between amorphous silica and largely crystalline hafnia", "design": {"dopant": "Sc", "codopant": "Ca", "share": 50}, "added_cations_1e14_per_cm2": {"Ca": 3.63, "Sc": 3.63}, "method": "Learned potentials made this structure. NEP89 quenched the two films, and PET-MAD relaxed them, and then, with every mass set to 25 u, melted the middle of the stack at 5000 K, held it at 3200 K for 4.5 ps, cooled it to 1400 K in 9 ps and then to 100 K, and relaxed it. r²SCAN at 500 eV (PAW, Γ point, dipole correction) then relaxed it for up to 12 steps, towards 0.12 eV/Å. Atoms tagged 0 stayed where the potentials put them, and those tagged 2 moved as one body. The undoped stacks' and crystalline oxides' values were calculated beforehand in the DFT code, with the same PAW files. A threshold shift is the vacuum step of a blank, which is the same stack with a layer of HfO₂, less this stack's.", "check_against_measurements": "This method missed its check: for six elements, differences between mean shifts were 0.32 V off, where 0.25 was allowed and predicting no change gives 0.44. That supports a large change's direction, and not its size. The other quantities are unchecked. No measured shift was compared for Ca. Measured with Sc alone, in other stacks: −0.05 V for a whole film of its oxide, with fixed charge taken out (Adachi et al., ECS Transactions 11(4), 157, 2007).", "limits": "There is no silicon channel, gate metal or fixed charge, and the layer was put at the interface by hand. The potentials have no explicit long-range electrostatics. PET-MAD's energies favour large dipoles more than r²SCAN's do, so it probably exaggerates differences between layers. The slab's free faces can set its gap. The melt's height is fixed by an assumed volume for each oxide, which the added thickness mostly repeats.", "note": "This is one small glass. Its step scatters from glass to glass by 0.6 to 1.2 V, depending on the layer, so only the mean of many is a prediction. A state's shares are as the DFT code divides it among the atoms, and another division would give other shares.", "zero_of_the_shifts": "The blank only adds HfO₂ to HfO₂, which should shift nothing, yet its vacuum step lies 0.26 ± 0.05 V from that of the stack with no layer, for an unknown cause. So the zero of these shifts is unsure by about that much, and those from the blank were mostly more negative than the measured ones.", "threshold_shift_of_all_cells_V": {"mean": -0.496, "standard_error": 0.076, "cells": 128, "mean_from_the_stack_with_no_layer": -0.231}, "r2SCAN": {"vacuum_step_hafnia_less_silica_eV": -1.457, "slab_gap_eV": 3.774, "highest_filled_state_shares": {"Si": 0.04, "O": 0.94, "Hf": 0.0, "Sc": 0.0, "Ca": 0.02}, "lowest_empty_state_shares": {"Si": 0.01, "O": 0.38, "Hf": 0.47, "Sc": 0.14, "Ca": 0.01}, "threshold_shift_V": -0.169, "largest_force_left_eV_per_angstrom": 0.106, "dopants": {"Ca": {"effective_coordination_number": 4.43, "oxygen_bond_angstrom": 2.336, "share_of_its_oxygens_on_Si": 0.35, "share_of_its_oxygens_on_Hf": 0.65}, "Sc": {"effective_coordination_number": 4.89, "oxygen_bond_angstrom": 2.066, "share_of_its_oxygens_on_Si": 0.44, "share_of_its_oxygens_on_Hf": 0.56}}, "Si_O_Si_bridges": 43, "oxygens_on_one_Si": 10, "O_O_bonds": 0}, "structure_from_the_learned_potentials": {"cell_angstrom": [10.5, 10.5, 29.0], "elements": "Si Si O O Si O O Si O Si Si Si O O O O Si Si O O O O Si O O O O O Si O Si O O O O O Si O Si O Si O O O O O O O O O Si O Si Si Si Si O Si O O O O O Si Si O O O O O O Si O O O O O O Hf O O O O O Hf O O Hf O Hf O O Hf O O O Hf Hf O Hf Hf O O Hf O O O O Hf Hf O Hf Hf Hf O O O O Hf O O O O O O O Hf O Hf Hf O O Hf O O O O Hf Hf Hf O Hf O O O Sc O O Sc O O Sc Sc O Ca O O Ca O O Ca Ca", "tags": "100111101110010111010010101001011010100111000111111010001110000100111010112212212112222221111121121222211212222121211112221111112122212121211122111111111111111111", "positions_angstrom": [[7.206, 5.525, 15.058], [10.06, 7.42, 6.521], [2.42, 7.739, 7.659], [3.88, 7.831, 9.88], [8.606, 8.521, 13.163], [0.736, 3.41, 9.822], [6.048, 6.001, 9.533], [6.4, 3.985, 7.067], [5.985, 0.176, 11.137], [6.061, 3.294, 13.457], [8.111, 2.662, 11.446], [7.18, 6.887, 6.215], [9.618, 8.591, 7.573], [2.78, 5.352, 12.693], [2.889, 2.609, 8.583], [0.809, 9.687, 10.263], [0.472, 3.5, 11.444], [7.405, 5.09, 9.645], [6.654, 5.325, 6.125], [8.836, 5.726, 15.158], [2.307, 5.9, 5.864], [6.117, 7.909, 5.484], [3.976, 4.78, 11.802], [0.992, 3.598, 7.058], [3.967, 4.309, 10.26], [8.722, 7.001, 5.655], [0.172, 7.391, 10.836], [6.251, 1.048, 8.631], [8.091, 9.01, 7.938], [4.773, 6.253, 11.743], [3.432, 8.661, 8.51], [2.48, 1.044, 10.753], [4.468, 9.317, 12.831], [0.709, 1.144, 8.505], [7.415, 4.012, 10.848], [4.889, 4.062, 7.637], [9.593, 6.309, 11.289], [2.571, 5.163, 8.338], [4.986, 8.916, 6.109], [1.641, 8.505, 12.694], [1.728, 0.321, 9.574], [9.7, 9.388, 12.341], [0.806, 8.001, 5.617], [0.138, 6.085, 7.282], [6.625, 2.439, 6.486], [7.234, 2.406, 12.769], [8.07, 1.49, 10.361], [8.717, 6.999, 12.52], [1.57, 3.029, 12.556], [8.656, 6.039, 9.988], [5.247, 7.078, 10.408], [2.778, 10.134, 8.502], [0.518, 8.798, 11.556], [1.266, 2.675, 8.392], [3.678, 4.028, 8.704], [6.469, 0.862, 7.006], [1.752, 7.939, 16.11], [5.901, 9.362, 12.105], [9.648, 2.66, 11.857], [7.447, 4.266, 8.266], [7.717, 10.283, 6.95], [4.834, 8.659, 7.715], [3.55, 8.438, 5.422], [7.013, 0.4, 9.892], [1.484, 5.181, 7.112], [7.299, 7.582, 7.7], [10.424, 5.022, 11.783], [7.814, 9.56, 9.431], [7.163, 9.246, 13.124], [5.354, 0.035, 6.082], [6.211, 8.168, 11.042], [2.321, 7.546, 6.045], [4.911, 7.797, 19.371], [0.126, 9.846, 18.301], [3.664, 4.34, 23.526], [6.11, 7.834, 23.574], [9.93, 4.611, 18.497], [6.429, 6.082, 21.762], [7.546, 0.834, 22.042], [5.609, 2.711, 17.956], [3.708, 6.079, 21.566], [9.906, 7.381, 17.071], [2.428, 7.877, 19.878], [8.963, 9.582, 21.565], [7.547, 4.333, 22.048], [8.917, 7.834, 23.523], [3.663, 0.835, 23.517], [2.298, 7.831, 22.044], [6.105, 0.83, 23.567], [6.238, 4.699, 18.124], [2.764, 0.858, 19.95], [0.41, 2.294, 18.931], [1.367, 3.944, 18.18], [2.909, 1.159, 15.162], [8.911, 0.836, 23.518], [5.366, 0.373, 16.567], [3.14, 6.086, 16.024], [10.211, 6.082, 23.151], [10.297, 7.657, 19.587], [2.298, 4.333, 22.048], [4.963, 9.58, 23.146], [6.428, 2.584, 21.76], [1.183, 9.583, 21.764], [4.089, 2.467, 19.504], [0.836, 3.267, 16.26], [6.108, 4.329, 23.578], [2.11, 6.011, 17.932], [8.957, 2.587, 21.566], [4.96, 6.08, 23.154], [2.295, 0.834, 22.046], [3.708, 2.59, 21.567], [9.035, 9.412, 19.455], [7.549, 7.832, 22.047], [3.742, 6.162, 19.404], [1.179, 6.081, 21.757], [4.657, 5.812, 17.501], [7.578, 6.324, 17.929], [7.765, 9.496, 17.72], [9.065, 2.675, 19.403], [8.915, 4.34, 23.524], [3.711, 9.58, 21.561], [1.178, 2.582, 21.756], [2.866, 9.507, 17.808], [5.29, 0.628, 19.419], [2.988, 2.637, 17.841], [2.422, 4.277, 19.917], [8.01, 7.833, 16.559], [7.814, 7.874, 19.991], [10.21, 9.581, 23.153], [8.942, 6.201, 19.434], [0.86, 7.83, 23.574], [0.854, 0.834, 23.575], [4.96, 2.582, 23.152], [8.224, 2.225, 17.654], [0.858, 4.33, 23.574], [7.747, 4.339, 19.82], [3.667, 7.833, 23.516], [3.946, 9.532, 19.496], [10.209, 2.583, 23.151], [1.228, 8.141, 18.116], [8.105, 0.803, 19.826], [6.657, 0.861, 17.928], [6.434, 9.581, 21.754], [8.957, 6.084, 21.565], [9.026, 8.448, 14.749], [4.304, 2.239, 16.087], [6.628, 4.802, 13.723], [3.899, 7.337, 14.725], [0.141, 7.128, 15.203], [4.949, 4.469, 19.696], [6.616, 6.997, 15.396], [1.828, 3.773, 14.476], [3.298, 7.423, 12.894], [3.505, 4.18, 15.458], [9.162, 3.768, 16.272], [1.368, 5.621, 14.994], [6.902, 4.399, 16.21], [1.53, 0.909, 17.442], [5.555, 2.362, 14.615], [4.742, 3.508, 12.484], [3.79, 9.528, 15.562], [3.327, 1.269, 12.658]]}, "structure_after_r2SCAN": {"cell_angstrom": [10.5, 10.5, 29.0], "elements": "Si Si O O Si O O Si O Si Si Si O O O O Si Si O O O O Si O O O O O Si O Si O O O O O Si O Si O Si O O O O O O O O O Si O Si Si Si Si O Si O O O O O Si Si O O O O O O Si O O O O O O Hf O O O O O Hf O O Hf O Hf O O Hf O O O Hf Hf O Hf Hf O O Hf O O O O Hf Hf O Hf Hf Hf O O O O Hf O O O O O O O Hf O Hf Hf O O Hf O O O O Hf Hf Hf O Hf O O O Sc O O Sc O O Sc Sc O Ca O O Ca O O Ca Ca", "tags": "100111101110010111010010101001011010100111000111111010001110000100111010112212212112222221111121121222211212222121211112221111112122212121211122111111111111111111", "positions_angstrom": [[6.945, 5.312, 14.985], [10.06, 7.42, 6.521], [2.42, 7.739, 7.659], [3.901, 7.82, 9.886], [8.604, 8.453, 13.177], [0.697, 3.378, 9.831], [6.088, 6.031, 9.515], [6.4, 3.985, 7.067], [6.0, 0.167, 11.132], [5.836, 3.15, 13.348], [8.06, 2.67, 11.429], [7.18, 6.887, 6.215], [9.618, 8.591, 7.573], [2.627, 5.526, 12.359], [2.889, 2.609, 8.583], [0.663, 9.676, 10.175], [0.421, 3.472, 11.455], [7.437, 5.121, 9.628], [6.654, 5.325, 6.125], [8.577, 5.302, 15.04], [2.307, 5.9, 5.864], [6.117, 7.909, 5.484], [3.9, 4.812, 11.734], [0.992, 3.598, 7.058], [4.056, 4.328, 10.211], [8.722, 7.001, 5.655], [0.26, 7.37, 10.963], [6.251, 1.048, 8.631], [8.091, 9.01, 7.938], [4.848, 6.204, 11.757], [3.432, 8.661, 8.51], [2.387, 1.001, 10.727], [4.514, 9.301, 12.856], [0.709, 1.144, 8.505], [7.442, 4.052, 10.843], [4.889, 4.062, 7.637], [9.614, 6.306, 11.268], [2.571, 5.163, 8.338], [4.986, 8.916, 6.109], [1.81, 8.796, 12.532], [1.664, 0.277, 9.542], [9.749, 9.336, 12.448], [0.806, 8.001, 5.617], [0.138, 6.085, 7.282], [6.625, 2.439, 6.486], [7.084, 2.351, 12.672], [8.079, 1.512, 10.326], [8.702, 6.956, 12.493], [1.51, 2.99, 12.556], [8.704, 6.073, 9.939], [5.274, 7.062, 10.426], [2.778, 10.134, 8.502], [0.539, 8.856, 11.546], [1.266, 2.675, 8.392], [3.678, 4.028, 8.704], [6.469, 0.862, 7.006], [1.296, 7.591, 15.986], [5.932, 9.361, 12.115], [9.576, 2.662, 11.936], [7.447, 4.266, 8.266], [7.717, 10.283, 6.95], [4.834, 8.659, 7.715], [3.55, 8.438, 5.422], [7.023, 0.404, 9.885], [1.484, 5.181, 7.112], [7.299, 7.582, 7.7], [10.36, 4.984, 11.758], [7.818, 9.559, 9.432], [7.206, 9.261, 13.116], [5.354, 0.035, 6.082], [6.227, 8.16, 11.061], [2.321, 7.546, 6.045], [4.49, 7.643, 19.216], [-0.312, 9.635, 18.101], [3.252, 4.188, 23.366], [5.697, 7.682, 23.414], [9.532, 4.428, 18.409], [6.017, 5.93, 21.602], [7.134, 0.682, 21.882], [5.251, 2.55, 17.837], [3.296, 5.927, 21.406], [9.466, 7.038, 17.09], [2.018, 7.721, 19.715], [8.55, 9.43, 21.405], [7.134, 4.181, 21.888], [8.504, 7.682, 23.363], [3.251, 0.683, 23.357], [1.885, 7.679, 21.884], [5.692, 0.678, 23.407], [5.856, 4.568, 18.002], [2.321, 0.695, 19.764], [0.002, 2.148, 18.918], [0.932, 3.773, 18.051], [2.59, 1.263, 14.928], [8.498, 0.684, 23.358], [4.937, 0.207, 16.473], [2.768, 5.884, 15.856], [9.798, 5.93, 22.991], [9.908, 7.53, 19.515], [1.885, 4.181, 21.888], [4.55, 9.428, 22.986], [6.016, 2.432, 21.6], [0.77, 9.431, 21.604], [3.692, 2.325, 19.359], [0.369, 2.842, 16.233], [5.696, 4.177, 23.418], [1.722, 5.791, 17.798], [8.544, 2.435, 21.406], [4.548, 5.929, 22.994], [1.882, 0.682, 21.886], [3.295, 2.438, 21.407], [8.638, 9.262, 19.337], [7.137, 7.68, 21.888], [3.334, 5.991, 19.244], [0.766, 5.93, 21.597], [4.266, 5.657, 17.363], [7.129, 6.204, 17.8], [7.366, 9.362, 17.588], [8.646, 2.552, 19.247], [8.502, 4.188, 23.364], [3.298, 9.428, 21.401], [0.765, 2.431, 21.596], [2.427, 9.32, 17.622], [4.86, 0.458, 19.3], [2.618, 2.504, 17.695], [2.011, 4.097, 19.769], [7.668, 7.706, 16.482], [7.416, 7.737, 19.82], [9.797, 9.429, 22.993], [8.567, 6.068, 19.244], [0.447, 7.678, 23.414], [0.441, 0.682, 23.415], [4.547, 2.43, 22.993], [7.85, 1.982, 17.502], [0.445, 4.178, 23.414], [7.325, 4.207, 19.659], [3.254, 7.681, 23.356], [3.516, 9.358, 19.331], [9.796, 2.431, 22.991], [0.805, 7.934, 17.971], [7.663, 0.653, 19.691], [6.255, 0.671, 17.842], [6.021, 9.429, 21.594], [8.544, 5.932, 21.405], [8.882, 8.213, 14.773], [4.088, 2.141, 15.982], [6.377, 4.652, 13.634], [3.55, 7.236, 14.652], [-0.272, 6.585, 15.196], [4.546, 4.31, 19.558], [6.419, 6.818, 15.228], [1.597, 3.19, 14.597], [3.259, 7.456, 12.743], [3.279, 3.972, 15.355], [8.696, 3.136, 15.819], [1.052, 5.168, 14.967], [6.552, 4.194, 16.117], [1.125, 0.746, 17.547], [5.347, 2.134, 14.454], [4.499, 3.458, 12.447], [3.33, 9.432, 15.417], [3.293, 1.177, 12.585]]}, "run_times": ["melt and quench of 2 cells with the learned potential PET-MAD, 64 runs (162 atoms): 2,606 to 8,072 s each on 4 vCPUs (AMD EPYC, Intel Xeon).", "r²SCAN relaxation, 128 runs (162 atoms): 84 to 991 s each on 16 vCPUs (AMD EPYC, Intel Xeon).", "HSE06 single point, 4 runs (162 atoms): 425 to 813 s each on 16 vCPUs (AMD EPYC, Intel Xeon)."]}